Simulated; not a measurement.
{"formula": "C7H6ClN5", "space_group": "P2_1/c", "property": "refractive index and optical absorption", "method": {"name": "r²SCAN+rVV10 by independent particles, moved to HSE06's gap, without excitons, local fields, phonons or spin–orbit coupling", "program": "dft", "known_error": "In our tests on three crystals of molecules or rare-gas atoms the refractive index was 6 to 9% too high, partly because their relaxed cells are denser than the measured ones."}, "notes": ["Local fields, which are strong in a molecule or a molecular ion, would lower the index most along its bonds, and can halve the birefringence.", "The onsets rest on HSE06's gap, which is too narrow in such crystals, and leave out excitons, which lower a real edge and so take back much of that error, or reverse it. In our two tests, that gap lay 0.3 and 0.4 eV above the measured edge of absorption.", "Coordinates of k are in the reciprocal axes of the conventional cell.", "The remaining notes are on the crystal's structure and ground state.", "In a crystal of molecules, the gap in r²SCAN+rVV10 was typically 35 to 45% narrower than by G₀W₀ in our tests."], "values": {"refractive_index_at_long_wavelengths": 1.78, "electronic_permittivity": 3.17, "refractive_index_at_589_nm": 1.82, "refractive_index_at_589_nm_by_polarisation": {"at 50° from a": 1.63, "along b": 1.89, "at 27° from c": 1.93}, "birefringence_at_long_wavelengths": 0.269, "birefringence_at_589_nm": 0.294, "abbe_number": 25, "onset_of_direct_absorption_at_1_per_μm_eV": 4.73, "onset_above_band_gap_eV": 0.04, "onset_of_direct_absorption_at_10_per_μm_eV": 4.8, "direct_absorption_at_589_nm_per_μm": 0, "efficiency_of_an_ideal_solar_cell_0.5_μm_thick_by_direct_absorption_percent": 0.0}, "structure": {"cell": {"a": 10.248, "b": 7.495, "c": 11.47, "beta": 113.03}, "sites": [["C", "4e", 0.1052, 0.0257, 0.2134], ["C", "4e", 0.1396, 0.1168, 0.1238], ["C", "4e", 0.1733, 0.634, 0.7625], ["C", "4e", 0.2429, 0.0495, 0.0848], ["C", "4e", 0.2718, 0.7051, 0.72], ["C", "4e", 0.3064, 0.6138, 0.6311], ["C", "4e", 0.3633, 0.2063, 0.5118], ["H", "4e", 0.0261, 0.0799, 0.2444], ["H", "4e", 0.1493, 0.7032, 0.8346], ["H", "4e", 0.3223, 0.6691, 0.2575], ["H", "4e", 0.3835, 0.6663, 0.5971], ["H", "4e", 0.3721, 0.1146, 0.6827], ["H", "4e", 0.4643, -0.0088, 0.6088], ["N", "4e", 0.2829, 0.0558, 0.8913], ["N", "4e", 0.2855, 0.1417, -0.0025], ["N", "4e", 0.3532, 0.1541, 0.8455], ["N", "4e", 0.3908, 0.0863, 0.6036], ["N", "4e", 0.4053, 0.1982, 0.4153], ["Cl", "4e", 0.0538, 0.1867, 0.5597]], "relaxed_in": "r²SCAN+rVV10", "starting_structure": "a measured one from the Crystallography Open Database"}, "ground_state": {"method": "r²SCAN+rVV10", "program": "dft", "energy_above_hull_meV_per_atom": 329, "magnetic_order": "none"}, "notes_on_the_results": {"notes": ["Every transition is moved up by 0.91 eV, which makes the least direct gap 4.73 eV, as in HSE06. The band gap in HSE06 is 4.69 eV, and without phonons nothing is absorbed between the two.", "The transition across r²SCAN+rVV10's least direct gap, at a point near k = (0, 0.33, 0), is weak: its Kane energy 2|p|²/m is 0.17 eV, as a mean over polarisations. That is summed over the 2 transitions within about 0.03 eV of the lowest. The first transition at that point whose mean Kane energy is 1 eV or more lies 0.53 eV higher. But absorption is strong just above that gap, so the transition across the least direct gap doesn't describe the edge.", "The polarisations' onsets lie close together: their spread, from where one reaches 1 per μm to where all do, is 0.08 eV.", "Up to 12 eV, the mean ε₂, smoothed by 0.1 eV, has 5 peaks, of which the lowest in energy and the most prominent are 5.6 at 5.8 eV, 2.6 at 7.0 eV, 1.9 at 9.4 eV and 3.1 at 11.3 eV.", "The remaining notes are on the crystal's structure and ground state.", "Its volume ends 10% smaller than in the measured structure from which it began. The calculation leaves out thermal and zero-point expansion."]}, "run_times": {"this_property": ["HSE06 single point with band energies (76 atoms, 9 k-points, bands at 8 k-points): 78 s on 32 vCPUs (Intel Xeon).", "r²SCAN+rVV10 single point with independent-particle optics (76 atoms, 24 k-points, 12-point k-mesh for the optics, 323 bands, k·p interpolation between the k-points): 70 s on 16 vCPUs (Intel Xeon).", "r²SCAN+rVV10 single point with independent-particle optics (76 atoms, 24 k-points, 1 k-point for the optics, 117 empty bands): 50 s on 16 vCPUs (Intel Xeon).", "Together these used 74 vCPU-minutes."]}}